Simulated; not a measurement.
{"formula": "Mg5Au2", "space_group": "C2/c", "property": "electric field gradients and quadrupole couplings", "method": {"name": "r²SCAN", "program": "dft", "known_error": "These runs use's own PAW data, which differ from the ground state's."}, "notes": ["The gradients are for atoms at rest. Vzz is the tensor's principal value of largest size. A coupling is the size of eQVzz/h, for the isotope's tabulated quadrupole moment Q (Stone, IAEA, INDC(NDS)-0833, 2021). A site's number counts its element's sites in the structure's order.", "Spin–orbit coupling is left out, which can move the gradients at and beside Au. In our tests it moved some heavy elements' by next to nothing, and Bi's in Bi₂Se₃ by over half."], "caution": "Some of these results are doubtful; see the notes after them.", "values": {"sites": {"Mg1": {"Vzz_1e21_V_per_m2": -1.46, "asymmetry": 0.64, "isotope": "25Mg", "quadrupole_coupling_size_MHz": 7.01, "highest_NQR_line_MHz": 1.97}, "Mg2": {"Vzz_1e21_V_per_m2": -1.27, "asymmetry": 0.51, "isotope": "25Mg", "quadrupole_coupling_size_MHz": 6.13, "highest_NQR_line_MHz": 1.76}, "Mg3": {"Vzz_1e21_V_per_m2": 2.1, "asymmetry": 0.97, "isotope": "25Mg", "quadrupole_coupling_size_MHz": 10.1, "highest_NQR_line_MHz": 2.69}, "Au": {"Vzz_1e21_V_per_m2": -11.3, "asymmetry": 0.37, "Vzz_axis": "at 85° to its shortest bond (to Mg)", "isotope": "197Au", "quadrupole_coupling_size_MHz": 149, "highest_NQR_line_MHz": 76.3}}}, "structure": {"cell": {"a": 14.058, "b": 5.3, "c": 7.708, "beta": 99.23}, "sites": [["Mg", "4e", 0, 0.1582, 0.25], ["Mg", "8f", 0.0924, 0.341, 0.9291], ["Mg", "8f", 0.2191, 0.1156, 0.3258], ["Au", "8f", 0.1047, 0.1775, 0.5826]], "relaxed_in": "r²SCAN", "starting_structure": "a guess, made by putting other elements into another crystal's structure, and relaxing or resizing it with learned potentials"}, "ground_state": {"method": "r²SCAN", "program": "dft", "energy_above_hull_meV_per_atom": 24, "magnetic_order": "none"}, "notes_on_the_results": {"notes": ["By Löwdin's projections in the DFT code, Au's d orbitals hold 9.83 electrons, and dxy + dx²−y² − (dxz + dyz)/2 − dz² is +0.01, with z along the axis of Vzz. These counts move charge from anions to cations, so they compare only between sites with like neighbours, and to about 0.03 electron. A positive imbalance makes Vzz more positive, but uneven p orbitals, which aren't counted, often outweigh it.", "The gradient at Au is less sure than the known error says. Those of linear gold(I) were 11 to 38% too small, and those of square-planar gold(III) up to 1.9 mm/s off, most of all where the measured one is near zero.", "At Mg1, Mg2 and Mg3, a coarser mesh of k-points may change the gradient by up to a quarter, or by 0.04 × 10²¹ V/m² where it is small.", "Where the asymmetry is near 1, Vzz's sign and axis say little.", "The remaining notes are on the crystal's structure and ground state.", "Another structure of this formula, one from Alexandria in space group Ibam, lies 11 meV per atom below the crystal."]}, "run_times": {"this_property": ["r²SCAN single point with electric field gradients (14 atoms, 672 k-points): 42 s on 16 vCPUs (Intel Xeon).", "r²SCAN single point with electric field gradients on a coarser k-mesh as a check (14 atoms, 360 k-points): 75 s on 4 vCPUs (Intel Xeon).", "r²SCAN single point (14 atoms, 360 k-points): 14 s on 16 vCPUs (AMD EPYC).", "Together these used 20 vCPU-minutes."]}}